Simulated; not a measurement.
{"formula": "MnF5", "space_group": "Pnma", "property": "band gap", "method": {"name": "HSE06, without phonons or spin–orbit coupling", "program": "dft", "known_error": "In our tests on 44 magnetic insulators of 3d metals, HSE06 missed the measured gap, mostly an edge of absorption, by 0.7 eV on average, and was usually too wide."}, "notes": ["HSE06 can hold up moments and open a false gap in a compound that is really a metal, as many with one d electron or a mixed valence are.", "The remaining notes are on the crystal's structure and ground state.", "r²SCAN+U+rVV10 can choose the wrong magnetic order, or give one to a crystal that really has none."], "caution": "The crystal's structure or ground state is in some doubt; see the notes after the results.", "structure": {"cell": {"a": 5.25, "b": 7.877, "c": 7.502}, "sites": [["Mn", "4c", 0.264, 0.25, 0.0783], ["F", "4c", 0.0888, 0.25, 0.3047], ["F", "4c", 0.4257, 0.25, 0.8833], ["F", "4c", 0.4804, 0.25, 0.5305], ["F", "8d", 0.2273, 0.536, 0.6191]], "relaxed_in": "r²SCAN+U+rVV10 (U = 1.7 eV on Mn)", "starting_structure": "a guess, made by putting other elements into another crystal's structure, and relaxing or resizing it with learned potentials"}, "values": {"band_gap_eV": 2.16, "gap_type": "direct", "valence_top_at": "Γ", "conduction_bottom_at": "Γ", "least_direct_gap_eV": 2.16, "sizes_of_the_largest_moments_within_atomic_spheres_μB": {"Mn": 1.81}}, "ground_state": {"method": "r²SCAN+U+rVV10", "program": "dft", "energy_above_hull_meV_per_atom": 74, "band_gap_eV": 0.44, "magnetic_order": "ferromagnetic"}, "notes_on_the_results": {"notes": ["Both edges belong to the majority spin.", "The remaining notes are on the crystal's structure and ground state.", "Another structure of this formula, one built by analogy with a form of CrF₅, in space group Pbcm, lies 16 meV per atom below the crystal."]}, "run_times": {"this_property": ["HSE06 single point with band energies (24 atoms, 36 k-points, bands at 6 k-points, spin-polarised): 79 s on 16 vCPUs (AMD EPYC)."]}}